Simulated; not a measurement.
{"formula": "OsP2", "space_group": "Pnnm", "property": "relaxed structure and ground state", "method": {"name": "LAK", "program": "VASP 6.6.1", "in_general": "The crystal is relaxed with density functional theory in VASP, a plane-wave PAW code, using LAK, a meta-GGA functional, with spin. DFT starts from a learned potential's guess (PET-MAD or PET-OMat) where that lies near the starting structure, and from the starting structure too where the guess goes far. A few collinear magnetic orders are tried wherever a moment survives, and the relaxation keeps the starting symmetry unless such an order lowers it. All this is at 0 K, for perfectly ordered crystals, without zero-point energy, spin–orbit coupling, a Hubbard U or long-range dispersion forces. VASP gives the energies, forces and stresses, and our own optimiser moves the atoms and the cell, with the stress corrected for the finite cutoff."}, "values": {"volume_Å3_per_atom": 15.0, "density_g_per_cm3": 9.3, "formation_energy_eV_per_atom": -0.519, "band_gap_eV": 0.96, "least_direct_gap_eV": 1.1, "magnetic_order": "none"}, "structure": {"cell": {"a": 5.11, "b": 5.933, "c": 2.969}, "sites": [["Os", "2a", 0, 0, 0], ["P", "4g", 0.1629, 0.3742, 0]], "relaxed_in": "LAK", "starting_structure": "a measured one from the Crystallography Open Database", "before_relaxation": {"space_group": "Pnnm", "cell": {"a": 5.101, "b": 5.902, "c": 2.918}, "sites": [["Os", "2a", 0, 0, 0], ["P", "4g", 0.1634, 0.3723, 0]]}}, "measured": ["Measured at an unlisted temperature: a = 5.101 Å, b = 5.902 Å and c = 2.918 Å (Acta Chemica Scandinavica A 31, 253, 1977; COD 9009916). The relaxed volume is 2.5% larger. In the measured cell, the relaxed fractional coordinates put every atom within 0.02 Å of its measured place."], "notes_on_the_results": {"notes": ["Relaxed OsP₂: space group Pnnm, 6 atoms in the primitive cell, 15.00 Å³ per atom, 9.30 g/cm³", "Neighbours: Os has 6 P (2 at 2.37 and 4 at 2.39 Å) and 2 Os at 2.97 Å [OsP₆ octahedron, angles 77 to 103°]. P has 1 P at 2.24 Å and 3 Os (1 at 2.37 and 2 at 2.39 Å).", "Formation energy: −0.519 eV per atom, from hcp Os (space group P6_3/mmc) and black P (space group Cmce; measured enthalpies start from red P or else from white P, which lies higher).", "Magnetism: no moments survive from a start with parallel spins.", "Band gap (LAK): 0.96 eV, indirect, from a point near k = (0, 0.37, 0.18) to a point near k = (0, 0, 0.12). The least direct gap is 1.10 eV, at Γ. Here k is in the reciprocal axes of the conventional cell."]}, "run_times": {"this_calculation": ["The learned potential PET-MAD, first guess at the structure, which DFT may not use (6 atoms): 11 s on 4 vCPUs (AMD EPYC).", "VASP, LAK single point, 2 runs (6 atoms): 38 s (60 k-points, spin-polarised, light settings) and 44 s (224 k-points) on 4 vCPUs (Intel Xeon).", "The learned potential PET-OMat, finite-difference Hessian to precondition DFT's relaxation (6 atoms): 12 s on 4 vCPUs (AMD EPYC).", "VASP, LAK relaxation (6 atoms, 60 k-points, 4 steps): 74 s on 4 vCPUs (Intel Xeon).", "VASP, LAK single point with band energies (6 atoms, 108 k-points, bands at 174 k-points): 3.0 min on 4 vCPUs (Intel Xeon).", "Together these used 24 vCPU-minutes."]}}